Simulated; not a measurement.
{"formula": "LiTl3U3S8", "space_group": "R-3m", "property": "magnetic ground state among collinear orders", "method": {"name": "r²SCAN+rVV10", "program": "dft", "known_error": "On compounds of Ce, Yb and the actinides in our tests, it told rightly whether a magnet has a net moment or is an antiferromagnet in 29 of 41, and gave moments to 30 of 43 that have no magnetic order. Its competing phases and elements may have used any of our builds. Put on one zero, their energies agreed within 0.13 meV per atom in nine of ten, but about one magnetic run in fifty ended in another state."}, "notes": ["The moments are spins alone, and a site's is that within a sphere whose radius is about 0.4 of its atom's shortest bond.", "A label such as S1 counts that element's sites, in the structure's order.", "The values with spin–orbit coupling rest on a further run, with no atom moved and the spins started along c. All the others leave it out. A small change in an actinide's spin doesn't show that the coupling matters little.", "A partly filled 5f shell has several states in r²SCAN, and a calculation can end in one that is up to 0.1 eV per atom above the lowest, with another gap and another ranking of the magnetic orders.", "The moments on uranium are the spins alone, without the orbital moment, which opposes the spin and is usually as large or larger. The real moments on uranium, and their order, may be quite different, or they may vanish.", "r²SCAN puts the filled 5f levels of uranium too high and the empty ones too low, so the real gap may be much wider than r²SCAN's.", "With spin–orbit coupling a gap in r²SCAN+rVV10 is usually too narrow, so it needn't be nearer the real one than the gap without."], "caution": "Some of these results are doubtful; see the notes after them.", "structure": {"cell": {"a": 7.973, "c": 22.085}, "sites": [["Li", "3a", 0, 0, 0], ["Tl", "9d", 0.5, 0, 0.5], ["U", "9e", 0.5, 0, 0], ["S", "6c", 0, 0, 0.2657], ["S", "18h", 0.1616, 0.8384, 0.6019]], "relaxed_in": "r²SCAN+rVV10", "starting_structure": "a calculated one from the Alexandria database"}, "values": {"magnetic_order": "antiferromagnetic", "kind_of_order_is_decided_in_this_method": true, "net_moment_μB_per_formula_unit": 0.0, "site_moments_μB": {"U": [1.9, -1.9], "S1": [0.04, -0.04], "S2": [0.07, -0.07]}, "with_spin_orbit": {"sizes_of_spin_moments_μB": {"U": 1.76}}, "without_it_on_the_same_k_points": {"sizes_of_spin_moments_μB": {"U": 1.9}}}, "ground_state": {"method": "r²SCAN+rVV10", "program": "dft", "energy_above_hull_meV_per_atom": 50}, "notes_on_the_results": {"notes": ["By their coarse meshes of k-points, the list's energies can be several meV off.", "Spins are parallel out to 6.90 Å, and opposed in all of the U–U pairs at 7.71 Å and in none at 7.97 Å. The spins form alternating (001) layers, 7.4 Å apart.", "This is the lowest state found from seven collinear starts. The list's distances and energies, per U, are from rougher runs with fewer k-points, on the structure relaxed from parallel spins. With the full k-points, and relaxed only where that promised a gain, this state lies 1.1 meV per U below parallel spins. Relaxing this order promised next to no gain, so its structure is the one to which the parallel start relaxed. The list leaves out further states, from +41 up.", "The ground state's band edges weren't searched for again with spin–orbit coupling, so its gap with that may be too wide."]}}